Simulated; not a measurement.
{"formula": "As2Se2Cl", "space_group": "P-1", "property": "electric field gradients and quadrupole couplings", "method": {"name": "r²SCAN+rVV10", "program": "dft", "known_error": "In our tests on 74 crystals, 83 quadrupole couplings of various elements lay typically 10% from the measured ones, and within 25% four times in five, though small ones can be far off."}, "notes": ["The gradients are for atoms at rest. Vzz is the tensor's principal value of largest size. A coupling is the size of eQVzz/h, for the isotope's tabulated quadrupole moment Q (Stone, IAEA, INDC(NDS)-0833, 2021). A site's number counts its element's sites in the structure's order.", "The remaining notes are on the crystal's structure and ground state.", "The gap in r²SCAN+rVV10 is typically 20 to 30% too narrow, by our tests."], "caution": "Some of these results are doubtful; see the notes after them.", "structure": {"cell": {"a": 5.543, "b": 6.893, "c": 7.946, "alpha": 79.08, "beta": 78.55, "gamma": 84.08}, "sites": [["As", "2i", 0.0483, 0.1728, 0.4229], ["As", "2i", 0.204, 0.3132, 0.9302], ["Se", "2i", 0.1644, 0.0307, 0.1665], ["Se", "2i", 0.2207, 0.5692, 0.0947], ["Cl", "2i", 0.3473, 0.7275, 0.5801]], "relaxed_in": "r²SCAN+rVV10", "starting_structure": "a calculated one from the Alexandria database"}, "values": {"sites": {"As1": {"Vzz_1e21_V_per_m2": 23.0, "asymmetry": 0.85, "isotope": "75As", "quadrupole_coupling_size_MHz": 173, "highest_NQR_line_MHz": 96.4}, "As2": {"Vzz_1e21_V_per_m2": -15.3, "asymmetry": 0.07, "isotope": "75As", "quadrupole_coupling_size_MHz": 115, "highest_NQR_line_MHz": 57.8}, "Se1": {"Vzz_1e21_V_per_m2": -40.2, "asymmetry": 0.5}, "Se2": {"Vzz_1e21_V_per_m2": -41.2, "asymmetry": 0.39}, "Cl": {"Vzz_1e21_V_per_m2": 25.1, "asymmetry": 0.06, "Vzz_axis": "towards a neighbouring As", "isotope": "35Cl", "quadrupole_coupling_size_MHz": 49.6, "highest_NQR_line_MHz": 24.8}}}, "ground_state": {"method": "r²SCAN+rVV10", "program": "dft", "energy_above_hull_meV_per_atom": 63, "magnetic_order": "none"}, "notes_on_the_results": {"notes": ["By Löwdin's projections, Cl's p orbital along the axis of Vzz holds 1.46 electrons, and the two across it 1.94 each on average. These counts move charge from anions to cations, so they compare only between sites with like neighbours, and to about 0.03 electron. In our tests such counts followed large changes of a gradient, but not always those of about 10%.", "Where the asymmetry is near 1, Vzz's sign and axis say little."]}, "run_times": {"this_property": ["r²SCAN+rVV10 single point with electric field gradients (10 atoms, 144 k-points): 22 s on 16 vCPUs (Intel Xeon).", "r²SCAN+rVV10 single point (10 atoms, 144 k-points): 20 s on 16 vCPUs (Intel Xeon).", "Together these used 11 vCPU-minutes."]}}